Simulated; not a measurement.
{"series": "Responses to fields and strains: Hf0.5Zr0.5O2, in a cell of 32 formula units, as a (101) film", "what_changes": "the strain", "about": "These values are gathered from the members' own records, and the series may have further members that aren't given here. A pair of members is compared in the methods that have both. The methods disagree on it if two put it in opposite orders, each by more than any stated margin, and it's otherwise too close to tell if one is within that margin. Signs are counted likewise. A percentage is null where the mean size is within the margin. Agreement between methods doesn't show that they're right.", "quantities": [{"quantity": "the polar phase's static permittivity normal to the film", "methods_and_checks": ["DFT, for one domain at 0 K, from structures that the learned potential PET-MAD proposed. Each functional has its own relaxations. Against measurements, the static permittivity of stress-free cells in r²SCAN+rVV10 had errors of −31 to +145% (8 values) in HfO2 and its alloys and −11 to +27% (6 values) in ZrO2 and its alloys."], "members": [{"member": "-3%", "r²SCAN+rVV10": 23.5, "r²SCAN": 24.3, "PBEsol": 24.5, "LDA": 22.8}, {"member": "-2%", "r²SCAN+rVV10": 22.6, "r²SCAN": 23.4, "PBEsol": 23.7, "LDA": 22.1}, {"member": "-1%", "r²SCAN+rVV10": 22.2, "r²SCAN": 22.8, "PBEsol": 23.2, "LDA": 21.8}, {"member": "0%", "r²SCAN+rVV10": 22.0, "r²SCAN": 22.6, "PBEsol": 23.0, "LDA": 21.7}, {"member": "1%", "r²SCAN+rVV10": 22.2, "r²SCAN": 22.8, "PBEsol": 23.2, "LDA": 21.9}, {"member": "2%", "r²SCAN+rVV10": 22.9, "r²SCAN": 23.8, "PBEsol": 24.0, "LDA": 22.5}, {"member": "3%", "r²SCAN+rVV10": 25.3, "r²SCAN": 29.0, "PBEsol": 26.8, "LDA": 24.2}], "agreement": {"margin": 0.2, "all methods": {"on_each_member's_sign": {"agree": 7, "disagree": 0}, "on_each_pair's_order": {"agree": 17, "disagree": 0, "too_close_to_tell": 4}}, "r²SCAN against r²SCAN+rVV10": {"on_each_member's_sign": {"agree": 7, "disagree": 0}, "on_each_pair's_order": {"agree": 18, "disagree": 0, "too_close_to_tell": 3}, "mean_difference": 1.14, "mean_absolute_difference_as_percent_of_the_mean_size": 5.0, "mean_absolute_difference_in_changes_between_members_as_percent_of_their_mean_size": 76.5}, "PBEsol against r²SCAN+rVV10": {"on_each_member's_sign": {"agree": 7, "disagree": 0}, "on_each_pair's_order": {"agree": 18, "disagree": 0, "too_close_to_tell": 3}, "mean_difference": 1.1, "mean_absolute_difference_as_percent_of_the_mean_size": 4.8, "mean_absolute_difference_in_changes_between_members_as_percent_of_their_mean_size": 13.6}, "LDA against r²SCAN+rVV10": {"on_each_member's_sign": {"agree": 7, "disagree": 0}, "on_each_pair's_order": {"agree": 17, "disagree": 0, "too_close_to_tell": 4}, "mean_difference": -0.529, "mean_absolute_difference_as_percent_of_the_mean_size": 2.3, "mean_absolute_difference_in_changes_between_members_as_percent_of_their_mean_size": 25.0}}}, {"quantity": "the polar phase's e33, in C/m²", "methods_and_checks": ["DFT, for one domain at 0 K, from structures that the learned potential PET-MAD proposed. Each functional has its own relaxations. Signs are for an axis along the polarisation, as counted from the fluorite structure. This quantity wasn't checked against measurements in HfO2 or ZrO2."], "members": [{"member": "-3%", "r²SCAN+rVV10": -2.06, "r²SCAN": -1.9, "PBEsol": -1.97, "LDA": -2.19}, {"member": "-2%", "r²SCAN+rVV10": -1.83, "r²SCAN": -1.65, "PBEsol": -1.74, "LDA": -1.95}, {"member": "-1%", "r²SCAN+rVV10": -1.65, "r²SCAN": -1.48, "PBEsol": -1.57, "LDA": -1.76}, {"member": "0%", "r²SCAN+rVV10": -1.52, "r²SCAN": -1.38, "PBEsol": -1.44, "LDA": -1.62}, {"member": "1%", "r²SCAN+rVV10": -1.47, "r²SCAN": -1.37, "PBEsol": -1.4, "LDA": -1.53}, {"member": "2%", "r²SCAN+rVV10": -1.57, "r²SCAN": -1.59, "PBEsol": -1.51, "LDA": -1.54}, {"member": "3%", "r²SCAN+rVV10": -2.29, "r²SCAN": -3.5, "PBEsol": -2.31, "LDA": -1.86}], "agreement": {"margin": 0.015, "all methods": {"on_each_member's_sign": {"agree": 7, "disagree": 0}, "on_each_pair's_order": {"agree": 15, "disagree": 4, "too_close_to_tell": 2}}, "r²SCAN against r²SCAN+rVV10": {"on_each_member's_sign": {"agree": 7, "disagree": 0}, "on_each_pair's_order": {"agree": 19, "disagree": 1, "too_close_to_tell": 1}, "mean_difference": -0.0686, "mean_absolute_difference_as_percent_of_the_mean_size": 16.0, "mean_absolute_difference_in_changes_between_members_as_percent_of_their_mean_size": 121.3}, "PBEsol against r²SCAN+rVV10": {"on_each_member's_sign": {"agree": 7, "disagree": 0}, "on_each_pair's_order": {"agree": 21, "disagree": 0}, "mean_difference": 0.0643, "mean_absolute_difference_as_percent_of_the_mean_size": 4.0, "mean_absolute_difference_in_changes_between_members_as_percent_of_their_mean_size": 10.5}, "LDA against r²SCAN+rVV10": {"on_each_member's_sign": {"agree": 7, "disagree": 0}, "on_each_pair's_order": {"agree": 17, "disagree": 3, "too_close_to_tell": 1}, "mean_difference": -0.00857, "mean_absolute_difference_as_percent_of_the_mean_size": 7.9, "mean_absolute_difference_in_changes_between_members_as_percent_of_their_mean_size": 53.4}}}, {"quantity": "the polar phase's d33 with its plane clamped, in pm/V", "methods_and_checks": ["DFT, for one domain at 0 K, from structures that the learned potential PET-MAD proposed. Each functional has its own relaxations. Signs are for an axis along the polarisation, as counted from the fluorite structure. This quantity wasn't checked against measurements in HfO2 or ZrO2."], "members": [{"member": "-3%", "r²SCAN+rVV10": -6.91, "r²SCAN": -8.29, "PBEsol": -7.07, "LDA": -5.88}, {"member": "-2%", "r²SCAN+rVV10": -5.46, "r²SCAN": -6.26, "PBEsol": -5.54, "LDA": -4.72}, {"member": "-1%", "r²SCAN+rVV10": -4.46, "r²SCAN": -5.0, "PBEsol": -4.5, "LDA": -3.86}, {"member": "0%", "r²SCAN+rVV10": -3.71, "r²SCAN": -4.11, "PBEsol": -3.72, "LDA": -3.18}, {"member": "1%", "r²SCAN+rVV10": -3.11, "r²SCAN": -3.46, "PBEsol": -3.1, "LDA": -2.61}, {"member": "2%", "r²SCAN+rVV10": -2.62, "r²SCAN": -2.97, "PBEsol": -2.57, "LDA": -2.07}, {"member": "3%", "r²SCAN+rVV10": -2.18, "r²SCAN": -2.74, "PBEsol": -2.07, "LDA": -1.41}], "agreement": {"margin": 0.05, "all methods": {"on_each_member's_sign": {"agree": 7, "disagree": 0}, "on_each_pair's_order": {"agree": 21, "disagree": 0}}, "r²SCAN against r²SCAN+rVV10": {"on_each_member's_sign": {"agree": 7, "disagree": 0}, "on_each_pair's_order": {"agree": 21, "disagree": 0}, "mean_difference": -0.626, "mean_absolute_difference_as_percent_of_the_mean_size": 15.4, "mean_absolute_difference_in_changes_between_members_as_percent_of_their_mean_size": 19.6}, "PBEsol against r²SCAN+rVV10": {"on_each_member's_sign": {"agree": 7, "disagree": 0}, "on_each_pair's_order": {"agree": 21, "disagree": 0}, "mean_difference": -0.0171, "mean_absolute_difference_as_percent_of_the_mean_size": 1.6, "mean_absolute_difference_in_changes_between_members_as_percent_of_their_mean_size": 5.3}, "LDA against r²SCAN+rVV10": {"on_each_member's_sign": {"agree": 7, "disagree": 0}, "on_each_pair's_order": {"agree": 21, "disagree": 0}, "mean_difference": 0.674, "mean_absolute_difference_as_percent_of_the_mean_size": 16.6, "mean_absolute_difference_in_changes_between_members_as_percent_of_their_mean_size": 10.7}}}, {"quantity": "the tetragonal phase's static permittivity normal to the film, with its fourfold axis at about 45° to the film's normal", "methods_and_checks": ["DFT, for one domain at 0 K, from structures that the learned potential PET-MAD proposed. Each functional has its own relaxations. Against measurements, the static permittivity of stress-free cells in r²SCAN+rVV10 had errors of −31 to +145% (8 values) in HfO2 and its alloys and −11 to +27% (6 values) in ZrO2 and its alloys."], "members": [{"member": "-3%", "note": "Its own record lists a doubt. The tetragonal phase's atoms moved further after its cell was relaxed, which leaves a stress of 3.3 GPa in r²SCAN.", "r²SCAN+rVV10": 42.1, "PBEsol": 45.1, "LDA": 37.9}, {"member": "-2%", "r²SCAN+rVV10": 43.7, "r²SCAN": 50.4, "PBEsol": 46.7, "LDA": 37.8}, {"member": "-1%", "r²SCAN+rVV10": 45.9, "r²SCAN": 55.1, "PBEsol": 48.8, "LDA": 38.1}, {"member": "0%", "r²SCAN+rVV10": 48.4, "r²SCAN": 59.8, "PBEsol": 51.0, "LDA": 38.7}, {"member": "1%", "r²SCAN+rVV10": 49.5, "r²SCAN": 62.1, "PBEsol": 51.6, "LDA": 39.3}, {"member": "2%", "note": "In every method the tetragonal cell has distorted with the cell's own period, and only 50 to 62% of the Hf and Zr that could have eight bonds keep them. That can halve its permittivity.", "r²SCAN+rVV10": 30.3, "r²SCAN": 30.6, "PBEsol": 30.6, "LDA": 28.6}, {"member": "3%", "note": "In every method the tetragonal cell has distorted with the cell's own period, and only 16 to 47% of the Hf and Zr that could have eight bonds keep them. That can halve its permittivity.", "r²SCAN+rVV10": 24.3, "r²SCAN": 24.1, "PBEsol": 24.7, "LDA": 24.6}]}, {"quantity": "the monoclinic phase's static permittivity normal to the film, with its long axis (when stress-free) at about 45° to the film's normal, its twofold axis in the film's plane and the normal within its acute angle", "methods_and_checks": ["DFT, for one domain at 0 K, from structures that the learned potential PET-MAD proposed. Each functional has its own relaxations. Against measurements, the static permittivity of stress-free cells in r²SCAN+rVV10 had errors of −31 to +145% (8 values) in HfO2 and its alloys and −11 to +27% (6 values) in ZrO2 and its alloys."], "members": [{"member": "-3%", "note": "In every method the monoclinic cell lies 34 to 36% of the way from the pure phase to the tetragonal phase, so its permittivity can be far from an undistorted one's.", "r²SCAN+rVV10": 20.6, "r²SCAN": 20.9, "PBEsol": 21.4, "LDA": 20.4}, {"member": "-2%", "note": "In every method the monoclinic cell lies 33 to 36% of the way from the pure phase to the tetragonal phase, so its permittivity can be far from an undistorted one's.", "r²SCAN+rVV10": 23.1, "r²SCAN": 23.6, "PBEsol": 23.3, "LDA": 21.9}, {"member": "-1%", "note": "In every method the monoclinic cell lies 34 to 36% of the way from the pure phase to the tetragonal phase, so its permittivity can be far from an undistorted one's.", "r²SCAN+rVV10": 32.0, "r²SCAN": 31.6, "PBEsol": 29.0, "LDA": 25.8}], "agreement": {"margin": 0.3, "all methods": {"on_each_member's_sign": {"agree": 3, "disagree": 0}, "on_each_pair's_order": {"agree": 3, "disagree": 0}}, "r²SCAN against r²SCAN+rVV10": {"on_each_member's_sign": {"agree": 3, "disagree": 0}, "on_each_pair's_order": {"agree": 3, "disagree": 0}, "mean_difference": 0.133, "mean_absolute_difference_as_percent_of_the_mean_size": 1.6, "mean_absolute_difference_in_changes_between_members_as_percent_of_their_mean_size": 7.9}, "PBEsol against r²SCAN+rVV10": {"on_each_member's_sign": {"agree": 3, "disagree": 0}, "on_each_pair's_order": {"agree": 3, "disagree": 0}, "mean_difference": -0.667, "mean_absolute_difference_as_percent_of_the_mean_size": 5.3, "mean_absolute_difference_in_changes_between_members_as_percent_of_their_mean_size": 33.3}, "LDA against r²SCAN+rVV10": {"on_each_member's_sign": {"agree": 3, "disagree": 0}, "on_each_pair's_order": {"agree": 3, "disagree": 0}, "mean_difference": -2.53, "mean_absolute_difference_as_percent_of_the_mean_size": 10.0, "mean_absolute_difference_in_changes_between_members_as_percent_of_their_mean_size": 52.6}}}, {"quantity": "the monoclinic phase's static permittivity normal to the film, with its long axis (when stress-free) at about 45° to the film's normal, its twofold axis in the film's plane and the normal within its obtuse angle", "methods_and_checks": ["DFT, for one domain at 0 K, from structures that the learned potential PET-MAD proposed. Each functional has its own relaxations. Against measurements, the static permittivity of stress-free cells in r²SCAN+rVV10 had errors of −31 to +145% (8 values) in HfO2 and its alloys and −11 to +27% (6 values) in ZrO2 and its alloys."], "members": [{"member": "2%", "r²SCAN+rVV10": 21.0, "r²SCAN": 21.1, "PBEsol": 21.6, "LDA": 20.6}, {"member": "3%", "r²SCAN+rVV10": 20.2, "r²SCAN": 20.5, "PBEsol": 20.9, "LDA": 19.9}], "agreement": {"margin": 0.2, "all methods": {"on_each_member's_sign": {"agree": 2, "disagree": 0}, "on_each_pair's_order": {"agree": 1, "disagree": 0}}, "r²SCAN against r²SCAN+rVV10": {"on_each_member's_sign": {"agree": 2, "disagree": 0}, "on_each_pair's_order": {"agree": 1, "disagree": 0}, "mean_difference": 0.2, "mean_absolute_difference_as_percent_of_the_mean_size": 1.0, "mean_absolute_difference_in_changes_between_members_as_percent_of_their_mean_size": 25.0}, "PBEsol against r²SCAN+rVV10": {"on_each_member's_sign": {"agree": 2, "disagree": 0}, "on_each_pair's_order": {"agree": 1, "disagree": 0}, "mean_difference": 0.65, "mean_absolute_difference_as_percent_of_the_mean_size": 3.2, "mean_absolute_difference_in_changes_between_members_as_percent_of_their_mean_size": 12.5}, "LDA against r²SCAN+rVV10": {"on_each_member's_sign": {"agree": 2, "disagree": 0}, "on_each_pair's_order": {"agree": 1, "disagree": 0}, "mean_difference": -0.35, "mean_absolute_difference_as_percent_of_the_mean_size": 1.7, "mean_absolute_difference_in_changes_between_members_as_percent_of_their_mean_size": 12.5}}}]}